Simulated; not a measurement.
{"formula": "BaLaCuS3", "space_group": "Pnma", "property": "spin–orbit splittings at the band edges", "method": {"name": "r²SCAN with spin–orbit coupling", "program": "dft", "known_error": "In our tests on 11 semiconductors with no atom heavier than tellurium, r²SCAN's split-off energies were typically 5% under the measured ones (in Carrier and Wei, arXiv:cond-mat/0403409), while its gaps are usually too narrow, and its spin splittings have had only one test against measurement (Sakano et al., arXiv:1205.3005)."}, "notes": ["The bands, and so the gap, were made self-consistent with spin–orbit coupling, with no atom moved.", "The crystal has an inversion, which with time reversal keeps every level twofold, so no band's spins are split.", "The remaining notes are on the crystal's structure and ground state.", "r²SCAN puts Cu's and Ag's filled d levels too high, so such a compound's gap is typically 0.6 to 1.1 eV too narrow, and can close."], "values": {"r²SCAN_gap_without_the_coupling_eV": 1.28, "r²SCAN_gap_with_the_coupling_eV": 1.27, "valence_top_at": "Γ", "conduction_bottom_at": "Γ", "valence_spin_splitting_meV": 0, "valence_spin_splitting_coefficient_α_eV_Å": 0, "conduction_spin_splitting_meV": 0, "conduction_spin_splitting_coefficient_α_eV_Å": 0}, "structure": {"cell": {"a": 11.365, "b": 4.244, "c": 11.833}, "sites": [["Ba", "4c", 0.183, 0.25, 0.0086], ["La", "4c", 0.011, 0.25, 0.6814], ["Cu", "4c", 0.2533, 0.25, 0.2918], ["S", "4c", 0.1124, 0.25, 0.4402], ["S", "4c", 0.2747, 0.25, 0.7055], ["S", "4c", 0.4483, 0.25, 0.3497]], "relaxed_in": "r²SCAN", "starting_structure": "a calculated one from the Materials Project"}, "ground_state": {"method": "r²SCAN", "program": "dft", "energy_above_hull_meV_per_atom": 0, "magnetic_order": "none"}, "notes_on_the_results": {"notes": ["Without the coupling, neither edge is a threefold level that lies clear of the other bands, so no split-off energy is given."]}, "run_times": {"this_property": ["r²SCAN+SOC single point with band energies (24 atoms, 20 k-points, with a search for the band edges over many further k-points): 43 s on 16 vCPUs (AMD EPYC)."]}}